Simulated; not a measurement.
{"formula": "AlN", "space_group": "P6_3mc", "property": "a first look at the mean thermal expansion and, from orthorhombic up, each axis's", "method": {"name": "quasi-harmonic phonons in a learned potential, starting from the crystal as relaxed in r²SCAN", "program": "the learned potential PET-OMat", "settings": {"potential": "PET-OMat"}, "run_in": "PET-OMat", "by_quantity": ["bulk modulus: PET-OMat, Reuss's bound at 300 K, on a structure that the potential relaxed and DFT didn't", "Grüneisen parameter: PET-OMat, quasi-harmonic to first order, on a structure that the potential relaxed and DFT didn't, at 300 K", "heat capacity: PET-OMat, quasi-harmonic to first order, at constant pressure, on a structure that the potential relaxed and DFT didn't, at 300 K", "linear thermal expansion: PET-OMat, quasi-harmonic to first order, on a structure that the potential relaxed and DFT didn't, at 300 K; a mean over directions", "mean linear thermal expansion: PET-OMat, quasi-harmonic to first order, on a structure that the potential relaxed and DFT didn't; a mean over directions"], "in_general": "The potential, not DFT, relaxes the crystal, whose phonons are calculated with it pulled and pushed. Grüneisen's relation gives the expansion, at the volume of 0 K. A potential's phonons can change erratically with strain. Which axis expands most is often wrong. The potential gives the forces and stresses. Our own scripts relax the crystal and take its compliance and force constants by finite differences, phonopy interpolates those, and the scripts sum over the modes.", "caveats": ["This first-order formula was chosen here over the full quasi-harmonic one because it matched measured expansions better, and this crystal may have been among those compared."]}, "caution": "Some of these results are doubtful; see the notes after them.", "structure": {"cell": {"a": 3.107, "c": 4.978}, "sites": [["Al", "2b", "1/3", "2/3", 0], ["N", "2b", "1/3", "2/3", 0.3816]], "relaxed_in": "r²SCAN", "starting_structure": "a measured one from the Crystallography Open Database"}, "values": {"mean_linear_thermal_expansion_at_300_K_by_a_learned_potential_in_10⁻⁶/K": 3.2, "mean_linear_thermal_expansion_from_300_to_1000_K_by_a_learned_potential_in_10⁻⁶/K": 5.1, "mean_Grüneisen_parameter_at_300_K_by_a_learned_potential": 0.73, "thermal_pressure_coefficient_at_300_K_by_a_learned_potential_in_MPa/K": 1.76, "Reuss_bulk_modulus_at_300_K_by_a_learned_potential_in_GPa": "184.2 (and 189.3 at 0 K without vibrations)", "heat_capacity_at_constant_pressure_at_300_K_by_a_learned_potential_in_J/(K·mol_of_atoms)": 15.7, "thermal_expansion_along_a_at_300_K_by_a_learned_potential_in_10⁻⁶/K": 4.0, "thermal_expansion_along_b_at_300_K_by_a_learned_potential_in_10⁻⁶/K": 4.0, "thermal_expansion_along_c_at_300_K_by_a_learned_potential_in_10⁻⁶/K": 1.6}, "notes_on_the_results": {"notes": ["Thermal expansion, quasi-harmonic to first order, in the learned potential PET-OMat, which learned PBE. The potential itself relaxed the crystal, to 10.63 Å³ per atom, and every value here is for that structure, which DFT didn't relax. The phonons are on a dense mesh, with the crystal pulled and pushed a little. The axes are those of its cell in P6_3mc, with a = 3.13 and c = 5.01 Å. The values along them are very unsure: the length of our pulls alone can part two equivalent directions by 10 × 10⁻⁶/K, as it did when hcp Zr was treated as orthorhombic. It leaves out electrons, spins, defects, melting and other changes of phase, and any anharmonicity beyond the modes' shift with strain.", "At 300 K the mean linear coefficient is 3.2 × 10⁻⁶/K: 4.0 across c and 1.6 along c. The mean coefficient is 0.1 at 100 K, 1.6 at 200 K, 4.2 at 400 K, 4.8 at 500 K, 5.5 at 700 K, 5.9 at 1000 K and 6.0 at 1300 K, and averages 5.1 from 300 to 1000 K. The modes and the stiffness are kept as at 0 K, so a real crystal's coefficient usually rises further when hot.", "At 300 K the coefficient is the mean Grüneisen parameter, 0.73, times the heat capacity, 2.42 J/(K cm³), over three times the bulk modulus, 184.8 GPa by Reuss's bound, all at the volume that zero-point motion gives at 0 K. The first two multiply to the thermal pressure coefficient, by which the pressure rises at fixed volume: 1.76 MPa/K.", "The lowest third of the modes, at 274 cm⁻¹ on average and with 75% of their kinetic energy on Al, have a Grüneisen parameter of 0.10, and add 0.2 × 10⁻⁶/K to the mean coefficient. For the middle third (543 cm⁻¹, 55% on Al) those are 1.18 and 1.6, and for the highest (692 cm⁻¹, 80% on N) 1.38 and 1.4.", "If the cell were held, the thermal pressure would grow by 2.08 across c and 1.23 along c, in MPa/K. The compliances that turn that into strain, at the volume of 0 K, are S₁₁ + S₁₂ = 2.24, S₁₃ = −0.55 and S₃₃ = 3.13 per TPa.", "Zero-point motion changes the static crystal's volume by +0.83%, and warming to 300 K by a further +0.10%. That takes the bulk modulus from the static crystal's 189.3 GPa to 184.2. The heat capacity at 300 K is 15.6 J/(K·mol of atoms) at constant volume, and 15.7 at constant pressure."], "on_the_method": {"caveats": ["The phonons are on a dense mesh, with the crystal pulled and pushed a little. The axes are those of its cell in P6_3mc, with a = 3.13 and c = 5.01 Å. The values along them are very unsure: the length of our pulls alone can part two equivalent directions by 10 × 10⁻⁶/K, as it did when hcp Zr was treated as orthorhombic. It leaves out electrons, spins, defects, melting and other changes of phase, and any anharmonicity beyond the modes' shift with strain."]}}, "run_times": {"this_calculation": ["The learned potential PET-OMat, relaxation (4 atoms): 16 s on 4 vCPUs (AMD EPYC).", "The learned potential PET-OMat, relaxation, and quasi-harmonic phonons in supercells (4-atom unit cell): 58 s on 4 vCPUs (Intel Xeon).", "Together these used 4.9 vCPU-minutes."]}}